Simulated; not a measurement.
{"formula": "YSc", "space_group": "Cm", "property": "Bader charges", "method": {"name": "r²SCAN, with Bader's analysis of the density", "program": "our DFT code", "known_error": "In our tests on over 100 crystals, our DFT code's and VASP's mean charges of an element differed by 0.01 e in the median, and by about 0.3 e at most, in perchlorates, where our DFT code's match a calculation with all the electrons."}, "notes": ["Sites are numbered by element in the order of the structure's list, and are given only where an element's atoms differ by 0.05 e or more.", "A Bader charge is not an oxidation state: in a salt it's usually smaller, and in an alloy it also counts how the atoms share the space.", "Our own script averages the atoms' charges, and gives any maximum of the density on a bond between two like atoms of a non-metal or metalloid to those atoms.", "Electrons between the atoms, as in an electride, count as an atom's unless the density has a maximum there.", "The remaining notes are on the crystal's structure and ground state.", "r²SCAN can give a metal moments that are too large, or that the real one lacks, and can choose the wrong order."], "caution": "Some of these results are doubtful; see the notes after them.", "structure": {"cell": {"a": 12.558, "b": 3.5, "c": 8.198, "beta": 104.33}, "sites": [["Y", "2a", 0, 0, 0], ["Y", "2a", 0.0482, 0, 0.6092], ["Y", "2a", 0.369, 0, 0.2786], ["Sc", "2a", 0.3162, 0, 0.6701], ["Sc", "2a", 0.6569, 0, 0.3402], ["Sc", "2a", 0.7188, 0, 0.9407]], "relaxed_in": "r²SCAN", "starting_structure": "a calculated one from the Alexandria database"}, "values": {"mean_charges_e": {"Y": 0.24, "Sc": null}, "charges_of_unlike_sites_e": {"Y1": 0.23, "Y2": 0.38, "Y3": 0.12}, "mean_basin_volumes_Å3": {"Y": 29.2, "Sc": 25.7}, "electrons_outside_the_atoms_per_formula_unit": null}, "ground_state": {"method": "r²SCAN", "program": "our DFT code", "energy_above_hull_meV_per_atom": 42, "magnetic_order": "antiferromagnetic", "kind_of_order_is_decided_in_this_method": false}, "notes_on_the_results": {"notes": ["The density has maxima away from the nuclei, whose 0.38 electrons per formula unit belong to no atom.", "Some are so faint that a small change of the density could remove them. Sc has +0.13 e with them and about −0.15 without, so its charge is not settled.", "The basins leave out 6% of the cell, where the density is under 0.001 electrons per bohr³ or belongs to no atom.", "The remaining notes are on the crystal's structure and ground state.", "Another structure of this formula, one from Alexandria in space group Pmma, lies 11 meV per atom below the crystal.", "The magnetic order is undecided, since the lowest states are too close to rank with confidence."]}, "run_times": {"this_property": ["Our DFT code, r²SCAN single point with Bader charges (12 atoms, 240 k-points, spin-polarised): 2.2 min on 16 vCPUs (AMD EPYC)."]}}